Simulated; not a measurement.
{"formula": "Mo2MnFe5B2", "space_group": "P4/mbm", "property": "magnetic ground state among collinear orders", "method": {"name": "r²SCAN", "program": "dft", "known_error": "On metals of V to Ni other than oxides and halides in our tests, it told rightly whether a magnet has a net moment or is an antiferromagnet in 82 of 96, made strong magnets' net moments 14% too large on average, and gave moments to 13 of 22 that have no magnetic order. Its competing phases and elements may have used any of our builds. Put on one zero, their energies agreed within 0.13 meV per atom in nine of ten, but about one magnetic run in fifty ended in another state."}, "notes": ["The moments are spins alone, and a site's is that within a sphere whose radius is about 0.4 of its atom's shortest bond.", "A label such as Fe1 counts that element's sites, in the structure's order.", "r²SCAN puts the magnetic metals Cr, Fe and Co too low in energy beside many of their compounds, so one that has been made can seem unstable, most of all where that element is among its competing phases.", "Plain r²SCAN's moments in the antiferromagnetic metals that we tested were about right where the measured ones are large, but 1 to 2 μB too high where those are about 2 μB or less. Plain r²SCAN also gives moments, small or large, to many metals that have no magnetic order."], "caution": "Some of these results are doubtful; see the notes after them.", "structure": {"cell": {"a": 8.487, "c": 3.005}, "sites": [["Mo", "4g", 0.177, 0.677, 0], ["Mn", "2a", 0, 0, 0], ["Fe", "2c", 0, 0.5, 0.5], ["Fe", "8j", 0.067, 0.2158, 0.5], ["B", "4g", 0.3789, 0.8789, 0]], "relaxed_in": "r²SCAN", "starting_structure": "a calculated one from the Alexandria database"}, "values": {"magnetic_order": "antiferromagnetic", "kind_of_order_is_decided_in_this_method": false, "net_moment_μB_per_formula_unit": 0.0, "site_moments_μB": {"Mo": [0.2, -0.2, 0.07, -0.07], "Mn": [2.7, -2.7], "Fe1": [1.58, -1.58], "Fe2": {"from": -2.09, "to": 2.09}, "B": [0.03, -0.03]}, "list_of_orders": [{"order": "the ground state's order (spins opposed in 1/4 of the Fe2–Mn pairs at 2.42 Å, half of the Fe1–Fe2 pairs at 2.50 Å, half of the Fe1–Fe1 pairs at 5.99 Å and none at 6.01 Å)", "energy_meV_per_magnetic_atom": -11.0}, {"order": "spins opposed in none of the Fe2–Mn pairs at 2.42 Å, half of the Fe1–Fe2 pairs at 2.50 Å, none of the Fe1–Fe1 pairs at 5.99 Å and none at 6.01 Å", "energy_meV_per_magnetic_atom": -10.8}, {"order": "spins opposed in none of the Fe2–Mn pairs at 2.42 Å, half of the Fe1–Fe2 pairs at 2.50 Å, all of the Fe1–Fe1 pairs at 5.99 Å and none at 6.01 Å", "energy_meV_per_magnetic_atom": -10.7}, {"order": "spins opposed in none of the Fe2–Mn pairs at 2.42 Å, all of the Fe1–Fe2 pairs at 2.50 Å, none of the Fe1–Fe1 pairs at 5.99 Å and none at 6.01 Å", "energy_meV_per_magnetic_atom": 0}, {"order": "spins opposed in all of the Fe2–Mn pairs at 2.42 Å, half of the Fe1–Fe2 pairs at 2.50 Å, all of the Fe1–Fe1 pairs at 5.99 Å and none at 6.01 Å", "energy_meV_per_magnetic_atom": 47}, {"order": "Fe opposed to Mn (spins opposed in all of the Fe2–Mn pairs at 2.42 Å, none of the Fe1–Fe2 pairs at 2.50 Å, none of the Fe1–Fe1 pairs at 5.99 Å and none at 6.01 Å) (3.3 μB on Mn)", "energy_meV_per_magnetic_atom": 97}]}, "ground_state": {"method": "r²SCAN", "program": "dft", "energy_above_hull_meV_per_atom": 224}, "notes_on_the_results": {"notes": ["By their coarse meshes of k-points, the list's energies can be several meV off.", "The magnetic order is undecided, since the lowest states are too close to rank with confidence. One of them has a net moment of 4.3 μB per formula unit, and the values are for another. Spins are opposed in 1/4 of the Fe2–Mn pairs at 2.44 Å and in half of the Fe1–Fe2 pairs at 2.48 Å.", "This is the lowest state found from 69 collinear starts. The list's distances and energies, per Mn or Fe atom, are from rougher runs with fewer k-points, on the structure relaxed from parallel spins. With the two compared states relaxed and with the full k-points, this state lies 16.8 meV per Mn or Fe atom below the state that parallel spins led to. Some spins of a parallel start turned over by themselves, so there is no relaxed parallel state to compare with. The list leaves out further states, from −10.7 up.", "By our own fit to the orders' energies, the couplings compete. So a non-collinear order, which this search leaves out, is likely to be lower.", "In its magnetic order, a distortion shifts atoms by up to 0.03 Å, which is averaged out in the structure that is given."]}}